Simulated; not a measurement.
{"material": "amorphous Hf₆₄Mg₁₉Nb₁₀Al₇ oxide", "nominal_atomic_percent": {"Al": 2.48, "Hf": 22.65, "Mg": 6.73, "Nb": 3.54, "O": 64.6}, "how_its_cells_were_made": "The learned potential PET-MAD-S 1.6 cooled 6 melts of about 101 atoms (starting temperature 4000 to 4500 K) at 87 to 98 K/ps, with its pressure corrected to DFT's, to 45% of their starting temperature, and then to 300 K in a few ps. VASP, in r²SCAN+rVV10 without spin, then relaxed each glass's atoms and volume at 0 K. Springs kept the hot anions from pairing. So fast a quench leaves more disorder than a real glass has, and the composition may really crystallise or unmix.", "cell": "Number 6 of 6. One cell's values scatter about the glass's.", "atoms_in_the_cell": {"Al": 3, "Hf": 23, "Mg": 7, "Nb": 3, "O": 65}, "structure": {"method": "A learned potential's quench, last relaxed in r²SCAN+rVV10 by our DFT code.", "cubic_cell_side_angstrom": 10.643, "positions_angstrom": {"Al": [[9.93, 1.58, 0.62], [7.28, 9.61, 1.46], [0.7, 0.98, 3.23]], "Hf": [[6.92, 6.98, 10.11], [10.0, 1.27, 8.48], [7.17, 4.85, 7.88], [7.72, 3.43, 3.69], [4.56, 8.01, 5.95], [1.69, 3.51, 10.62], [0.45, 4.35, 3.06], [5.17, 4.69, 5.33], [10.31, 9.71, 5.91], [4.72, 1.23, 1.24], [6.01, 10.44, 4.59], [7.22, 1.78, 6.58], [3.29, 0.8, 6.68], [8.97, 4.44, 0.5], [5.64, 4.28, 1.29], [1.76, 8.13, 8.2], [9.79, 7.52, 2.74], [4.11, 6.01, 8.93], [9.98, 8.84, 10.22], [2.51, 0.45, 9.64], [2.1, 6.69, 1.36], [0.44, 2.7, 5.86], [6.17, 6.89, 2.87]], "Mg": [[8.82, 0.28, 3.78], [4.39, 8.51, 0.36], [4.75, 3.18, 8.87], [7.91, 6.73, 5.71], [3.18, 2.95, 3.8], [1.91, 6.11, 5.17], [7.11, 1.6, 9.87]], "Nb": [[7.7, 9.22, 7.55], [10.47, 5.43, 8.13], [3.3, 9.27, 3.5]], "O": [[4.68, 2.89, 2.49], [3.19, 4.33, 9.58], [8.88, 2.56, 10.04], [0.39, 3.62, 7.75], [9.98, 9.01, 4.03], [6.68, 2.89, 8.25], [0.99, 6.49, 3.25], [10.52, 7.41, 8.85], [3.51, 7.16, 7.38], [5.85, 5.13, 9.71], [2.91, 1.95, 0.52], [6.19, 8.22, 1.2], [6.07, 9.22, 6.46], [0.41, 7.71, 1.02], [10.55, 0.85, 4.82], [8.42, 5.46, 9.43], [9.6, 3.26, 4.1], [1.0, 0.95, 7.3], [2.65, 7.05, 10.02], [6.19, 4.82, 3.41], [9.2, 2.17, 6.84], [5.31, 8.51, 3.88], [0.84, 4.49, 5.05], [0.19, 4.9, 10.01], [1.21, 8.72, 6.39], [8.76, 8.59, 1.27], [6.83, 6.85, 7.69], [7.31, 9.95, 3.15], [3.22, 8.27, 1.91], [7.33, 0.42, 8.21], [3.9, 10.33, 0.15], [2.46, 2.18, 5.53], [7.96, 10.57, 5.76], [9.96, 0.77, 2.18], [7.22, 5.83, 1.15], [1.27, 6.15, 7.22], [3.6, 1.7, 8.41], [4.55, 0.17, 3.04], [5.8, 6.54, 5.25], [1.82, 10.29, 3.24], [8.96, 5.36, 6.9], [4.57, 5.98, 1.65], [5.16, 7.63, 9.53], [3.43, 4.75, 4.58], [5.51, 2.66, 10.64], [1.99, 4.69, 1.58], [3.89, 9.93, 5.37], [7.05, 3.85, 5.77], [3.01, 7.7, 4.62], [8.02, 6.96, 3.71], [1.45, 2.52, 3.15], [1.17, 9.54, 9.69], [9.42, 0.16, 10.27], [10.49, 3.2, 1.26], [7.58, 3.35, 1.68], [3.06, 9.83, 8.02], [8.84, 8.25, 6.39], [9.59, 5.43, 2.16], [0.76, 1.7, 9.98], [5.27, 1.33, 6.01], [7.18, 1.66, 4.23], [8.0, 8.56, 9.38], [4.95, 4.73, 7.35], [9.62, 10.0, 7.85], [6.57, 0.37, 0.71]]}}, "density": {"method": "The volume that VASP's r²SCAN+rVV10 gave after the learned potential's quench.", "known_error": "It was 4% from the measured density (root mean square) in 45 oxide glasses and dense films.", "g_per_cm3": 7.82}, "thermal_conductivity": {"method": "Calculated by the harmonic theory of Allen and Feldman, in r²SCAN+rVV10 without spin, by our plane-wave PAW DFT code. That relaxed the cell's atoms again at its volume, to 0.003 eV/Å, and found its force constants by perturbation theory, at 500 eV and Γ. They were interpolated to 4×4×4 wavevectors, with the long-ranged forces of the Born charges. A mode's diffusivity sums its couplings to the others by the heat flux, and we gave that sum's delta function a Gaussian's standard deviation of 1.2 meV, which is four spacings of the lower half of the modes. The modes have Bose–Einstein statistics, and the structure is frozen at every temperature. Anharmonicity, the long free paths of sound waves, any electrons' heat and a film's interfaces are left out.", "known_error": "It usually reads low, and it failed its check on films. For about 55 bulk oxide glasses at room temperature, it gave a median 0.8 of the measured value, and 0.65 to 1.1 for eight in ten. About a quarter of those were measured as diffusivities, which we multiplied by our own heat capacities. For 19 oxide and nitride films the median was 0.8 too, but that range was 0.5 to 1.6, and it predicted the changes between one laboratory's films no better than assuming none. In–Zn and In–Ga–Zn oxides read 0.45 to 0.75, and no oxide of Hf or Zr could be checked. Other temperatures are nearly unchecked, and the cold values can be much lower still, as Si₃N₄'s was at 100 K.", "at_300_k_w_per_m_k": 0.862, "along_x_y_and_z_at_300_k_w_per_m_k": [0.823, 0.924, 0.839], "by_temperature_w_per_m_k": {"100 K": 0.397, "150 K": 0.567, "200 K": 0.697, "250 K": 0.793, "300 K": 0.862, "400 K": 0.949, "500 K": 0.997, "600 K": 1.03}}, "dielectric_response": {"method": "Perturbation theory in r²SCAN+rVV10 by our DFT code, on a shifted 2×2×2 mesh, with the ions' part from the harmonic modes at Γ. One soft mode can dominate that part in a cell.", "known_error": "These weren't themselves checked against measurements. In 356 oxide cells both constants were a median 2% above those of a method in VASP, whose static constant erred by about 25% against measured oxides. That one was 1.6 to 1.8 times too high for five of nine films with much La or Zr, and only 0.4 to 0.6 of the four highest measured constants, those of Nb₂O₅, SrTa₂O₆, LaLuO₃ and a bismuth borate.", "electronic_dielectric_constant": 4.14, "static_dielectric_constant": 18.9, "mean_born_charges_e": {"Al": 3.03, "Hf": 4.87, "Mg": 2.25, "Nb": 5.66, "O": -2.37}}, "run_times": ["r²SCAN+rVV10 relaxation, perturbation theory with a field and Allen–Feldman sums in our DFT code (101 atoms): 923 s on 16 vCPUs (AMD EPYC)."]}